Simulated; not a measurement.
{"formula": "PbCeCuSe4", "space_group": "P2_1/m", "property": "orbital make-up of the electronic states", "method": {"name": "r²SCAN, with Löwdin's projections of the states", "program": "our DFT code", "known_error": "In our tests on 61 crystals, our DFT code and VASP agreed within 0.05 eV on a centre and 1 point on a share nine times in ten, but another choice of orbitals often changes a share by 10 to 60% of itself, and typically moves a centre by 0.1 eV, or by 0.3 for an early metal's d and 0.7 for a metal's p."}, "notes": ["Our DFT code projects the states on free atoms' orbitals, made orthogonal by Löwdin's method, and our own script averages over energy, so counts and shares are approximate.", "A shell's centre is the mean energy of the middle 80% of its filled states, over all its element's atoms, and its marks are the means around their 10% and 90% points. Its count includes its share of the bonds, so a formally empty shell has one too.", "Energies are from the Fermi level, and states are counted down to −12 eV, or −17 for Pb 6s, Pb 6p, Ce 5d and Se 4p. A shell may have gaps between its marks, so its centre is a mean and needn't be a level. Weight in a distant band can pull a mark far out, and the centre too.", "Densities of states are of both spins, and are converged to about 5%, except beside narrow peaks and in dips. Those at the Fermi level are averaged over about 0.1 eV, so beside a steep edge they take in its tail.", "The rest of the states lies in shells that aren't named, such as most elements' outer s, or in no orbital, as between the atoms. Most metals' empty p shells aren't projected on, so their neighbours' counts and shares take in part of that weight.", "The d shell of Ce is wide enough to take in part of the neighbours' states, so its weight in the filled states and at the Fermi level can be too high.", "These states are calculated without spin–orbit coupling, which would split Ce 4f, Pb 6p and Se 4p.", "The remaining notes are on the crystal's structure and ground state.", "r²SCAN leaves the 4f electron of trivalent Ce at the Fermi level, which can make an insulator a metal. A partly filled 4f shell has several states in r²SCAN, and a calculation can end in one that is up to 0.1 eV per atom above the lowest."], "caution": "The crystal's structure or ground state is in some doubt; see the notes after the results.", "values": {"filled_shells": {"Pb 6s": {"electrons_per_atom": 1.9, "centre_eV": -7.61, "lower_mark_eV": -9.3, "upper_mark_eV": -2.4}, "Pb 6p": {"electrons_per_atom": 1.5, "centre_eV": null, "lower_mark_eV": null, "upper_mark_eV": -1.1}, "Ce 5d": {"electrons_per_atom": 2.0, "centre_eV": null, "lower_mark_eV": null, "upper_mark_eV": -1.1}, "Ce 4f": {"electrons_per_atom": 1.1, "centre_eV": -0.64, "lower_mark_eV": -2.2, "upper_mark_eV": 0.0}, "Cu 3d": {"electrons_per_atom": 9.6, "centre_eV": -2.38, "lower_mark_eV": -3.6, "upper_mark_eV": -0.9}, "Se 4p": {"electrons_per_atom": 4.5, "centre_eV": -2.66, "lower_mark_eV": -4.9, "upper_mark_eV": -0.8}}, "states_at_the_fermi_level_per_eV_per_atom": 0.48, "mean_states_per_eV_per_atom_in_ranges_from_the_fermi_level": {"−1.5 to 0 eV": 0.85, "−0.3 to 0 eV": 0.31, "0 to 0.3 eV": 0.35, "0 to 1.5 eV": 1.25}, "shares_at_the_fermi_level_percent": {"Ce 4f": 80, "Se 4p": 13, "Cu 3d": 3, "Ce 5d": 1, "Pb 6p": 1, "the rest": 1}, "states_at_the_fermi_level_per_eV_per_atom_of_its_element": {"Pb 6s": 0.003, "Pb 6p": 0.018, "Ce 5d": 0.041, "Ce 4f": 2.71, "Cu 3d": 0.12, "Se 4p": 0.11}}, "structure": {"cell": {"a": 7.243, "b": 5.729, "c": 8.76, "beta": 107.1}, "sites": [["Pb", "2e", 0.211, 0.25, 0.4465], ["Ce", "2e", 0.2314, 0.25, 0.9394], ["Cu", "2e", 0.7535, 0.25, 0.8222], ["Se", "2e", 0.9244, 0.25, 0.0988], ["Se", "2e", 0.9317, 0.25, 0.6271], ["Se", "4f", 0.4843, 0.5095, 0.7671]], "relaxed_in": "r²SCAN", "starting_structure": "a calculated one from the Alexandria database"}, "ground_state": {"method": "r²SCAN", "program": "our DFT code", "energy_above_hull_meV_per_atom": 36, "magnetic_order": "antiferromagnetic", "kind_of_order_is_decided_in_this_method": false}, "notes_on_the_results": {"notes": ["Part of Pb 6p lies far down, among the s bands, which pull its lower mark down to −12.1 eV, and can pull its centre too, which comes out at −4.03 eV, so neither is given as a value.", "Part of Ce 5d lies far down, among the s bands, which pull its lower mark down to −11.8 eV, and can pull its centre too, which comes out at −3.54 eV, so neither is given as a value.", "Within 1.5 eV of the Fermi level the density of states, per eV and atom and averaged over about 0.1 eV, is highest (3.91) at +1.10 eV. It stays above half of that from +0.98 to +1.28 eV. Within 1.5 eV of the Fermi level it is lowest (0.19) at −0.25 eV.", "The remaining notes are on the crystal's structure and ground state.", "The magnetic order is undecided, since the lowest states are too close to rank with confidence. Only some starts reach its moments, and DFT often gives such a metal moments that the real one lacks, so this one's may not be real.", "In its magnetic order, a distortion shifts atoms by up to 0.02 Å, which is averaged out in the structure that is given."]}, "run_times": {"this_property": ["Our DFT code, r²SCAN single point with density of states, with its SCF unconverged (28 atoms, 75 k-points, 480-point k-mesh for the density of states, spin-polarised): 4.8 min on 16 vCPUs (AMD EPYC).", "Our DFT code, r²SCAN single point with density of states, with its SCF unconverged (28 atoms, 280 k-points, 480-point k-mesh for the density of states, spin-polarised): 25 min on 32 vCPUs (Intel Xeon).", "Our DFT code, r²SCAN single point with density of states, 2 runs (28 atoms, 480-point k-mesh for the density of states, spin-polarised): 44 min (75 k-points) and 53 min (280 k-points) on 32 vCPUs (Intel Xeon).", "Together these used 66 vCPU-hours."]}}